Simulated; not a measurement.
{"material": "amorphous Si₈₂Na₁₂Ca₆ oxide", "nominal_atomic_percent": {"Ca": 2.17, "Na": 4.35, "O": 63.77, "Si": 29.71}, "how_its_cells_were_made": "The learned potential PET-MAD-S 1.6 cooled 6 melts of about 99 atoms (starting temperature 3900 to 4400 K) at 86 to 97 K/ps, with its pressure corrected to DFT's, to 45% of their starting temperature, and then to 300 K in a few ps. VASP, in r²SCAN+rVV10 without spin, then relaxed each glass's atoms and volume at 0 K. Springs kept the hot anions from pairing. So fast a quench leaves more disorder than a real glass has, and the composition may really crystallise or unmix.", "cell": "Number 5 of 6. One cell's values scatter about the glass's.", "atoms_in_the_cell": {"Ca": 2, "Na": 6, "O": 65, "Si": 30}, "structure": {"method": "A learned potential's quench, last relaxed in r²SCAN+rVV10 by our DFT code.", "cubic_cell_side_angstrom": 11.306, "positions_angstrom": {"Ca": [[8.12, 2.59, 3.42], [5.81, 2.86, 5.9]], "Na": [[2.3, 1.99, 1.25], [10.76, 6.28, 9.59], [4.61, 3.71, 9.37], [8.44, 3.68, 10.24], [5.99, 5.1, 1.57], [2.6, 6.81, 1.0]], "O": [[4.84, 10.82, 2.54], [10.97, 0.41, 4.94], [6.65, 7.86, 0.18], [7.92, 9.44, 7.99], [6.02, 1.7, 3.82], [3.26, 2.94, 5.85], [9.32, 1.46, 10.46], [1.17, 2.33, 4.38], [4.24, 8.56, 1.16], [4.45, 7.24, 10.15], [10.14, 2.1, 3.02], [9.23, 1.56, 7.86], [7.97, 3.84, 7.98], [10.01, 10.65, 9.07], [2.34, 0.82, 7.0], [1.18, 9.84, 7.8], [2.26, 3.05, 8.41], [8.11, 4.45, 2.15], [3.41, 1.44, 3.59], [7.21, 1.31, 0.78], [4.65, 2.16, 7.76], [0.99, 5.81, 11.16], [5.15, 9.83, 10.51], [3.2, 10.94, 9.17], [0.31, 1.45, 9.07], [5.17, 1.11, 10.34], [10.17, 4.19, 0.39], [11.14, 9.22, 5.6], [7.79, 10.65, 10.39], [1.28, 5.04, 6.6], [2.61, 10.75, 0.94], [1.64, 7.58, 6.65], [8.31, 6.37, 7.86], [6.44, 5.01, 6.18], [3.32, 6.1, 5.22], [3.11, 4.04, 3.58], [8.89, 8.54, 1.44], [4.28, 6.13, 2.58], [8.78, 10.59, 5.76], [2.43, 9.49, 2.92], [10.32, 3.51, 6.49], [10.18, 6.07, 5.99], [11.04, 4.1, 9.04], [3.63, 9.84, 6.76], [9.78, 9.85, 3.48], [5.95, 5.64, 8.69], [6.27, 9.62, 5.97], [5.59, 10.76, 8.19], [6.07, 3.51, 11.06], [3.45, 6.11, 7.88], [8.95, 8.36, 10.13], [0.86, 0.48, 2.59], [8.01, 2.52, 5.69], [0.04, 4.58, 4.33], [9.31, 11.1, 1.21], [0.11, 9.53, 1.45], [8.47, 8.04, 5.88], [1.28, 3.1, 10.85], [5.27, 8.09, 7.82], [1.69, 6.23, 3.15], [4.76, 1.91, 1.46], [0.94, 4.08, 1.87], [8.67, 6.21, 0.28], [10.41, 5.93, 2.32], [10.51, 7.93, 7.73]], "Si": [[4.86, 1.14, 2.91], [8.69, 9.76, 9.36], [4.77, 6.77, 8.59], [0.84, 3.01, 9.25], [9.85, 9.74, 1.89], [10.09, 0.98, 9.07], [5.17, 9.57, 7.16], [0.44, 5.22, 2.93], [4.78, 11.07, 9.55], [2.55, 10.69, 7.68], [7.83, 9.45, 6.37], [5.82, 2.03, 0.22], [3.13, 2.21, 7.32], [9.3, 5.15, 1.4], [0.48, 8.65, 6.95], [0.52, 4.37, 0.29], [9.34, 7.1, 6.86], [3.21, 5.69, 3.62], [5.15, 8.36, 11.13], [2.44, 6.18, 6.56], [11.13, 4.76, 5.91], [1.38, 10.39, 2.0], [0.04, 1.4, 3.71], [8.89, 2.87, 6.95], [2.71, 2.7, 4.36], [3.69, 9.89, 1.91], [10.17, 10.35, 4.96], [7.14, 5.23, 7.57], [8.41, 0.48, 0.08], [8.27, 7.76, 0.18]]}}, "density": {"method": "The volume that VASP's r²SCAN+rVV10 gave after the learned potential's quench.", "known_error": "It was 4% from the measured density (root mean square) in 45 oxide glasses and dense films.", "g_per_cm3": 2.41}, "thermal_conductivity": {"method": "Calculated by the harmonic theory of Allen and Feldman, in r²SCAN+rVV10 without spin, by our plane-wave PAW DFT code. That relaxed the cell's atoms again at its volume, to 0.003 eV/Å, and found its force constants by perturbation theory, at 500 eV and Γ. They were interpolated to 4×4×4 wavevectors, with the long-ranged forces of the Born charges. A mode's diffusivity sums its couplings to the others by the heat flux, and we gave that sum's delta function a Gaussian's standard deviation of 1.4 meV, which is four spacings of the lower half of the modes. The modes have Bose–Einstein statistics, and the structure is frozen at every temperature. Anharmonicity, the long free paths of sound waves, any electrons' heat and a film's interfaces are left out.", "known_error": "It usually reads low, and it failed its check on films. For about 55 bulk oxide glasses at room temperature, it gave a median 0.8 of the measured value, and 0.65 to 1.1 for eight in ten. About a quarter of those were measured as diffusivities, which we multiplied by our own heat capacities. For 19 oxide and nitride films the median was 0.8 too, but that range was 0.5 to 1.6, and it predicted the changes between one laboratory's films no better than assuming none. In–Zn and In–Ga–Zn oxides read 0.45 to 0.75, and no oxide of Hf or Zr could be checked. Other temperatures are nearly unchecked, and the cold values can be much lower still, as Si₃N₄'s was at 100 K.", "at_300_k_w_per_m_k": 0.87, "along_x_y_and_z_at_300_k_w_per_m_k": [1.01, 0.72, 0.877], "by_temperature_w_per_m_k": {"100 K": 0.447, "150 K": 0.613, "200 K": 0.727, "250 K": 0.808, "300 K": 0.87, "400 K": 0.955, "500 K": 1.01, "600 K": 1.04}}, "dielectric_response": {"method": "Perturbation theory in r²SCAN+rVV10 by our DFT code, on a shifted 2×2×2 mesh, with the ions' part from the harmonic modes at Γ. One soft mode can dominate that part in a cell.", "known_error": "These weren't themselves checked against measurements. In 356 oxide cells both constants were a median 2% above those of a method in VASP, whose static constant erred by about 25% against measured oxides. That one was 1.6 to 1.8 times too high for five of nine films with much La or Zr, and only 0.4 to 0.6 of the four highest measured constants, those of Nb₂O₅, SrTa₂O₆, LaLuO₃ and a bismuth borate.", "electronic_dielectric_constant": 2.27, "static_dielectric_constant": 5.26, "mean_born_charges_e": {"Ca": 2.27, "Na": 1.09, "O": -1.62, "Si": 3.13}}, "run_times": ["r²SCAN+rVV10 relaxation, perturbation theory with a field and Allen–Feldman sums in our DFT code (103 atoms): 511 s on 16 vCPUs (AMD EPYC)."]}